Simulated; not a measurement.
{"formula": "CoPa6Cl15", "space_group": "Im-3m", "property": "relaxed structure and formation energy", "method": {"name": "r²SCAN+U+rVV10 (U = 2.3 eV on Co)", "program": "dft", "known_error": "On oxides and halides with a U in our tests, it missed measured formation enthalpies by 0.03 eV per atom and volumes by 2% on average."}, "notes": ["A learned potential took the relaxation's first steps, and DFT finished it. No distortion of lower symmetry was looked for, except any that an order of spins or orbitals brings, so the crystal may be unstable against one.", "The values with spin–orbit coupling rest on a further run, with no atom moved and the spins started along c. All the others leave it out. With Pa to Cm we haven't tested the coupling's effect on the formation energy against measurement, and it can differ much between functionals and between programs.", "The hull is built from a list of measured and predicted phases of these elements, in the same method. Most of those were relaxed by a learned potential and then loosely by DFT, which in a few left the potential's cell as it was.", "The energies of the metals with a U, and of O₂, F₂ and Cl₂, each have a shift that is fitted to measured formation enthalpies.", "A label such as Cl1 counts that element's sites, in the structure's order.", "The formation energy is relative to Co's fitted energy, tetragonal Pa and Cl₂'s fitted energy.", "Our list of phases has no other structure of this formula, so none was compared.", "Few compounds of Pa have been made, so a missing competing phase is likelier than usual.", "A partly filled 5f shell has several states in r²SCAN, and a calculation can end in one that is up to 0.1 eV per atom above the lowest, with another gap and another ranking of the magnetic orders.", "The moments on protactinium are the spins alone, without the orbital moment, which opposes the spin and is usually as large or larger. The real moments on protactinium, and their order, may be quite different, or they may vanish.", "Protactinium has no stable isotope, so this crystal is radioactive.", "Its two gaps alone don't show whether spin–orbit coupling has inverted the bands.", "With spin–orbit coupling a gap in r²SCAN+U+rVV10 is usually too narrow, unless the bands are inverted, so it needn't be nearer the real one than the gap without.", "r²SCAN+U+rVV10 can choose the wrong magnetic order, or give one to a crystal that really has none."], "caution": "Some of these results are doubtful; see the notes after them.", "structure": {"cell": {"a": 10.918}, "sites": [["Co", "2a", 0, 0, 0], ["Pa", "12e", 0.2455, 0, 0], ["Cl", "6b", 0, 0.5, 0.5], ["Cl", "24h", 0, 0.2514, 0.2514]], "relaxed_in": "r²SCAN+U+rVV10 (U = 2.3 eV on Co)", "before_relaxation": {"source": "a calculated one from the Alexandria database", "space_group": "Im-3m", "cell": {"a": 11.064}, "sites": [["Co", "2a", 0, 0, 0], ["Pa", "12e", 0.2411, 0, 0], ["Cl", "6b", 0, 0.5, 0.5], ["Cl", "24h", 0, 0.2474, 0.2474]]}}, "values": {"formation_energy_eV_per_atom": -1.796, "energy_above_hull_meV_per_atom": 120, "band_gap_eV": 0.64, "gap_is_direct": false, "least_direct_gap_eV": 0.73, "density_g_per_cm3": 5.04, "volume_Å3_per_atom": 29.58, "magnetic_order": "ferrimagnetic", "kind_of_order_is_decided_in_this_method": true, "net_moment_μB_per_formula_unit": 2.0, "formation_energy_with_spin_orbit_eV_per_atom": -1.791, "band_gap_with_spin_orbit_eV": 0.38, "dimensions_of_bonding": 3, "is_polar": false, "nearest_neighbours_Å": {"Co–Pa": 2.68, "Pa–Cl": 2.75}, "neighbours": {"Co": "6 Pa at 2.68 Å [octahedron]", "Pa": "1 Co at 2.68 Å and 5 Cl (4 at 2.75 and 1 at 2.78 Å)", "Cl1": "2 Pa at 2.78 Å (180° apart)", "Cl2": "2 Pa at 2.75 Å (87° apart)"}, "shortest_distances_of_other_pairs_Å": {"Pa–Pa": 3.79}, "lowest_mixture_of_other_formulas": [{"formula": "PaCl3", "space_group": "P6_3/m", "share_of_atoms": 0.909, "formation_energy_eV_per_atom": -2.108, "structure_is_by_analogy": true}, {"formula": "Co", "share_of_atoms": 0.045}, {"formula": "Pa", "share_of_atoms": 0.045}], "energy_above_that_mixture_meV_per_atom": 120}, "notes_on_the_results": {"notes": ["Through its 5 Cl, Pa shares corners with 5 Pa (Pa–Cl–Pa 87 to 180°). That count leaves out Co.", "The lowest calculated mixture of competing phases rests on the fitted energy of Co, with which that metal's compounds are usually off by 0.1 eV for each of its atoms, and seldom by over 0.3. Alloys and other metal-rich compounds of Co are left out in r²SCAN+U+rVV10, and one of them might lower the mixture.", "Occupations of the d shells' natural orbitals, out of 1 for each spin, with U = 2.3 eV on Co: Co, majority 0.89 × 2, 0.81, 0.68 × 2 and minority 0.88, 0.87, 0.73 × 2, 0.55.", "The band gap runs from the top of the valence bands at Γ in the minority spin to the bottom of the conduction bands at Γ in the other. The least direct gap within one spin lies at Γ. r²SCAN puts the filled 5f levels of protactinium too high and the empty ones too low, so the real gap may be much wider than r²SCAN's, as it was by 1.5 to 2 eV in our tests of three dioxides."]}, "run_times": {"relaxation_and_ground_state": ["The learned potential PET-OMat, first guess at the structure, which DFT may not use (22 atoms): 12 s on 4 vCPUs (AMD EPYC).", "r²SCAN+U+rVV10 single point, 12 runs (22 atoms): from 2.1 min (3×3×3 k-mesh, spin-polarised, light settings) to 5.6 min (3×3×3 k-mesh, spin-polarised) on 4 vCPUs (Intel Xeon), summing to 41 min.", "r²SCAN+U+rVV10 single point, 16 runs (spin-polarised): from 58 s (22 atoms, 3×3×3 k-mesh, light settings) to 2.8 min (44 atoms, 16 k-points, light settings) on 16 vCPUs (Intel Xeon), summing to 26 min.", "r²SCAN+U+rVV10 search for the lowest filling of the orbitals, 2 runs (22 atoms, 2×2×2 k-mesh, spin-polarised, light settings): 78 s to 1.8 min each on 4 vCPUs (Intel Xeon).", "r²SCAN+U+rVV10 relaxation, 2 runs (22 atoms, spin-polarised): 3.8 min (3×3×3 k-mesh, 6 steps) and 4.6 min (4×4×4 k-mesh, 4 steps) on 16 vCPUs (Intel Xeon).", "r²SCAN+U+rVV10 single point with band energies, 3 runs (22 atoms, spin-polarised): from 1.7 min (3×3×3 k-mesh, bands at 7 k-points) to 2.7 min (4×4×4 k-mesh, bands at 37 k-points) on 16 vCPUs (Intel Xeon), summing to 6.5 min.", "r²SCAN+U+rVV10+SOC single point with band energies, 2 runs (22 atoms, 3×3×3 k-mesh): 9.0 min (bands at 7 k-points) and 28 min (with a search for the band edges over many further k-points) on 16 vCPUs (Intel Xeon).", "Together these used 24 vCPU-hours."]}}